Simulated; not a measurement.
{"formula": "Ba2WMoO8", "space_group": "I-4", "property": "Pockels effect", "method": {"name": "r²SCAN perturbation theory for χ⁽²⁾, the Raman tensors, the Born charges and the vibrations at Γ, in a clamped cell at 0 K and at low optical frequency", "program": "The DFT code, with our own scripts for combining those by Veithen, Gonze and Ghosez's formula", "known_error": "In our tests on ten bulk crystals with gaps over 1.5 eV in r²SCAN, a main entry was typically 16% from the measured one and 0.6 to 1.3 times it, but three or four times off against films of AlN and GaN, and other entries were rougher."}, "notes": ["r is in Voigt's notation, with x, y and z along a, b and c. Symmetry gives the entries that aren't listed, and all change sign in the inverted crystal.", "Each largest value is over all polarisations of the light and directions of the field. The field's sense, which isn't given, is the one that makes r positive, and its parts' signs follow that.", "A field E changes the refractive index n by −n³rE/2.", "The values leave out spin–orbit coupling.", "The remaining notes are on the crystal's structure and ground state.", "In a wide-gap oxide of Ti, V, Nb, Ta, Mo or W, the gap in r²SCAN is typically 0 to 15% below the measured edge of absorption, by our tests."], "values": {"largest_r_pm_per_V": 0.09, "largest_n3r_pm_per_V": 0.55, "largest_n3r_over_the_permittivity_along_the_field_pm_per_V": 0.07, "of_the_largest_r": {"light_polarised": "at θ = 90° from z and φ = 28° from x", "field": "along c", "electrons_part_pm_per_V": 0.02, "ions_part_pm_per_V": 0.07, "clamped_permittivity_along_the_field": 7.79, "vibrations_that_give_most": [{"frequency_cm-1": 121, "part_pm_per_V": -0.26, "kinetic_energy": "61% on Ba, 15% on Mo and 14% on W"}, {"frequency_cm-1": 133, "part_pm_per_V": 0.18, "kinetic_energy": "79% on Ba and 11% on Mo"}, {"frequency_cm-1": 805, "part_pm_per_V": 0.1, "kinetic_energy": "85% on O and 10% on Mo"}]}, "r_pm_per_V": {"r63": -0.08, "r13": -0.05, "r51": -0.03, "r41": -0.02}, "electrons_parts_pm_per_V": {"r63": 0.0, "r13": -0.03, "r51": -0.03, "r41": 0.0}, "ions_parts_pm_per_V": {"r63": -0.07, "r13": -0.02, "r51": 0.0, "r41": -0.01}, "refractive_indices_for_light_polarised": {"across c": 1.823, "along c": 1.82}}, "structure": {"cell": {"a": 5.63, "c": 12.722}, "sites": [["Ba", "2a", 0, 0, 0], ["Ba", "2c", 0, 0.5, 0.25], ["W", "2b", 0, 0, 0.5], ["Mo", "2d", 0, 0.5, 0.75], ["O", "8g", 0.1229, 0.2697, 0.8279], ["O", "8g", 0.1229, 0.7676, 0.4218]], "relaxed_in": "r²SCAN", "starting_structure": "a guess, made by putting other elements into another crystal's structure, and relaxing or resizing it with learned potentials"}, "ground_state": {"method": "r²SCAN", "program": "dft", "energy_above_hull_meV_per_atom": 0, "magnetic_order": "none"}, "notes_on_the_results": {"notes": ["The electrons' response keeps r²SCAN's own gap, which is about 4.6 eV on its k-mesh, though a mesh can miss the band edges. The cell is clamped, as above its acoustic resonances, so the part that a piezoelectric strain adds is left out.", "The product n³r is largest for about the same light and field as r.", "The ratio of n³r to the clamped permittivity along the field is largest for about the same light and field as r."]}, "run_times": {"this_property": ["r²SCAN DFPT Raman tensors and χ⁽²⁾ with their ground state (12 atoms, 3×3×3 k-mesh, further k-points of its own for the field's response): 29 s on 16 vCPUs (Intel Xeon).", "r²SCAN DFPT Γ-point phonons, permittivity and Born charges with their ground state (12 atoms, 4×4×4 k-mesh, further k-points of its own for the field's response): 16 s on 16 vCPUs (AMD EPYC).", "Together these used 12 vCPU-minutes."]}}